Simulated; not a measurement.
{"formula": "MnO(SO4)", "space_group": "C2/c", "property": "refractive index and optical absorption", "method": {"name": "r²SCAN+U by independent particles, moved to HSE06's gap, without excitons, local fields, phonons or spin–orbit coupling", "program": "dft", "known_error": "We have no test on magnets, and in our tests on 54 other crystals with direct gaps over 1.2 eV, it missed the refractive index measured below the gap by 3% on average."}, "notes": ["The onsets share the error of HSE06's gap. In our tests on 44 magnetic insulators of 3d metals, HSE06 missed the measured gap, mostly an edge of absorption, by 0.7 eV on average, and was usually too wide.", "The remaining notes are on the crystal's structure and ground state.", "In our tests on oxides, the gap in r²SCAN with a U missed measured ones by 0.5 eV on average, and was about as often too wide as too narrow.", "r²SCAN+U can choose the wrong magnetic order, or give one to a crystal that really has none."], "caution": "Some of these results are doubtful; see the notes after them.", "structure": {"cell": {"a": 6.458, "b": 7.875, "c": 6.728, "beta": 115.14}, "sites": [["Mn", "4a", 0, 0, 0], ["S", "4e", 0, 0.3281, 0.25], ["O", "4e", 0, 0.9254, 0.25], ["O", "8f", 0.0991, 0.2229, 0.1295], ["O", "8f", 0.1797, 0.4382, 0.4079]], "relaxed_in": "r²SCAN+U (U = 1.7 eV on Mn)", "starting_structure": "a calculated one from the Alexandria database"}, "values": {"refractive_index_at_long_wavelengths": 2.19, "electronic_permittivity": 4.81, "refractive_index_at_589_nm": 2.42, "refractive_index_at_589_nm_by_polarisation": {"nearly perpendicular to the bc plane": 2.23, "along b": 2.28, "at 8° from c": 2.73}, "birefringence_at_long_wavelengths": 0.443, "birefringence_at_589_nm": 0.503, "abbe_number": null, "onset_of_direct_absorption_at_1_per_μm_eV": 2.19, "onset_above_band_gap_eV": 0.03, "onset_of_direct_absorption_at_10_per_μm_eV": 3.34, "direct_absorption_at_589_nm_per_μm": 0, "efficiency_of_an_ideal_solar_cell_0.5_μm_thick_by_direct_absorption_percent": 17.8}, "ground_state": {"method": "r²SCAN+U", "program": "dft", "energy_above_hull_meV_per_atom": 105, "magnetic_order": "antiferromagnetic"}, "notes_on_the_results": {"notes": ["Every transition is moved up by 1.16 eV, which makes the least direct gap 2.19 eV, as in HSE06. The band gap in HSE06 is 2.16 eV, and without phonons nothing is absorbed between the two.", "The transition across r²SCAN+U's least direct gap is forbidden or nearly so: its Kane energy 2|p|²/m is under 0.01 eV. The first transition at that point whose mean Kane energy is 1 eV or more lies 1.85 eV higher.", "The polarisations' onsets lie close together: their spread, from where one reaches 1 per μm to where all do, is 0.02 eV.", "Up to 9 eV, the mean ε₂, smoothed, has peaks of 0.75 at 2.5 eV, 8.1 at 4.2 eV, 4.3 at 5.8 eV and 2.2 at 7.4 eV.", "The mean index rises by 0.0528 from 656 to 486 nm, for an Abbe number of 27.0, which doesn't count, since the crystal absorbs at or near those wavelengths.", "Sunlight (AM1.5G) offers 11.4 mA/cm² above the band gap of 2.16 eV, of which a film 500 nm thick on a mirror, with no reflection at its front, absorbs 10.4. With only the radiative loss of a perfect absorber with that gap, a film's efficiency would be 17.8%. That is as uncertain as the absorption near the edge.", "The shift exceeds the gap that it corrects, so the strength of the absorption near the edge is uncertain. Where that absorption is strong, the index is uncertain too, even at long wavelengths. In a magnet one shift for all transitions is crude, and those within an ion's own shell, which colour many such crystals, are missing.", "The remaining notes are on the crystal's structure and ground state.", "Another structure of this formula, one from the Materials Project in space group P-1, lies 10 meV per atom below the crystal."]}, "run_times": {"this_property": ["HSE06 single point with band energies (28 atoms, 24 k-points, bands at 4 k-points, spin-polarised): 52 s on 16 vCPUs (AMD EPYC).", "r²SCAN+U single point with independent-particle optics, 2 runs (28 atoms, 144 k-points, spin-polarised): 56 s (1 k-point for the optics, 55 empty bands) and 20 min (93 empty bands) on 16 vCPUs (AMD EPYC).", "Together these used 5.7 vCPU-hours."]}}